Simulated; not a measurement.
{"formula": "Zr4GaC2Bi", "space_group": "P-6m2", "property": "optical response and colour of a metal", "method": {"name": "r²SCAN", "program": "dft", "known_error": "In our tests on 21 metals, its reflectance near 633 nm missed the measured one by 4 percentage points in the median, but by 19 to 28 in copper, TiN and AuAl₂, and in an earlier test by 38 in VN."}, "notes": ["The spectrum is that of independent particles, without local fields or spin–orbit coupling. The free electrons' damping isn't calculated, but taken as 0.1 eV. The transitions between bands are smeared by 0.1 eV, and their lifetimes, which would smooth peaks and dips, are left out.", "A reflectance is a flat surface's at normal incidence, and the colour is that of its mirror reflection in daylight. They and ε are means over polarisations. The film is free-standing and has that mean ε, and the sunlight is AM1.5G. The sphere is far smaller than the wavelength, and a value for a range is a mean over photon energy. The dip is the lowest clear local minimum from 390 to 750 nm, and its place is only rough.", "The lowest plasmon is taken as the first energy at which ε₁ rises through zero with an ε₂ under 2, or under 5 if that zero is sharp. The strongest peak of energy loss can lie far higher. Over 8 eV ε₁ often grazes zero, so the plasmon can be many eV wide, and another zero could have counted. Its energy hasn't been tested against measurement."], "structure": {"cell": {"a": 3.392, "c": 14.356}, "sites": [["Zr", "2g", 0, 0, 0.3287], ["Zr", "2h", "1/3", "2/3", 0.1566], ["Ga", "1a", 0, 0, 0], ["C", "2i", "2/3", "1/3", 0.2433], ["Bi", "1d", "1/3", "2/3", 0.5]], "relaxed_in": "r²SCAN", "starting_structure": "a calculated one from the Open Quantum Materials Database"}, "values": {"unscreened_plasma_energy_of_free_electrons_eV": 4.17, "least_unscreened_plasma_energy_over_polarisations_eV": 1.98, "polarisation_of_plasmon_and_onset": "across c", "lowest_plasmon_eV": 17.02, "interband_onset_eV": null, "reflectance_percent": {"450 nm": 40, "550 nm": 51, "633 nm": 52, "650 nm": 54}, "permittivity_at_633_nm": {"ε1": -1.7, "ε2": 16}, "dip_in_reflectance": {"wavelength_nm": 450, "reflectance_percent": 40}, "interband_ε2": {"0.5 eV": 59, "0.75 eV": 46, "1 eV": 36, "1.25 eV": 27, "1.5 eV": 20, "2 eV": 16, "3 eV": 12, "5 eV": 10}, "plasmonic_quality_−ε1/ε2_at_633_nm": 0.11, "colour_CIELAB": {"L*": 76, "a*": -3, "b*": 9, "C*": 10}, "sunlight_absorbed_by_an_opaque_piece_percent": 43, "daylight_through_a_10_nm_film_percent": 30, "width_of_hyperbolic_range_eV": 0.0, "absorption_of_a_small_sphere_in_water_um2_per_um3": {"400 to 700 nm": 17, "700 to 1350 nm": 5.5}, "mean_interband_ε2_from_800_to_2500_nm": 36}, "ground_state": {"method": "r²SCAN", "program": "dft", "energy_above_hull_meV_per_atom": 38, "magnetic_order": "none"}, "notes_on_the_results": {"notes": ["The free electrons' plasma energy is 4.17 eV (4.9 across c and 2.0 along c). The plasmon is given for light polarised across c, where the crystal conducts best. That polarisation's ε₁ first rises through zero at 2.64 eV, but with an ε₂ of 9.7 that is too damped to count as a plasmon. The lowest zero that is sharp, or has little loss, is the plasmon at 17.02 eV.", "For light polarised across c, the ε₂ of the transitions between bands is already over 1 at 0.3 eV, the lowest energy that is looked at, so no onset is given. A clear window, in which it stays under 1 just above the plasmon, is looked for only where the plasmon lies under 5 eV.", "At 633 nm, by axis, ε is −2.9 + 17i across c and 0.66 + 15i along c. Depending on the polarisation, it reflects 55% across c and 48% along c, a contrast of 7 points.", "The absorption of a small sphere of it in water has no strong, clear peak between 0.5 and 5 eV, but rises to 51 μm² per μm³ by 5 eV. The sphere's plasmon needs ε₁ near −3.5 and a small ε₂.", "From 3.58 eV to 5.39 eV, ε₁ is negative for one polarisation and positive for another, and that is the widest of several such stretches. But to count as hyperbolic it has to be larger in size than ε₂ in both, and no such range is 0.05 eV wide. Within that stretch it comes nearest at 5.20 eV, where ε is −2.3 + 7.8i across c and 2.3 + 13i along c."]}, "run_times": {"this_property": ["r²SCAN single point with independent-particle optics (8 atoms, 507 k-points, 106 bands, k·p interpolation between the k-points): 66 s on 4 vCPUs (AMD EPYC)."]}}